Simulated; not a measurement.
{"reaction": "Ti(vinyl)4 → Ti(vinyl)3 + vinyl", "what": "Loss of vinyl from tetravinyltitanium as a radical, in the gas", "ligands": {"vinyl": "vinyl"}, "about": "Each species is calculated as one uncharged molecule in vacuum, in its lowest form found, whatever its form in a real solid, liquid or vapour. Molecules are chosen to fill series, and some have never been made.", "series": ["Loss of vinyl from M(vinyl)4 as a radical, in the gas", "Loss of X from TiX4 as a radical, in the gas", "Loss of vinyl from Ti(vinyl)Z3 as a radical, in the gas"], "method": {"program": "The DFT code, in Gaussian basis sets, with all electrons and scalar relativity (X2C).", "structures": "Shapes, conformers and spins were searched with the learned potential OrbMol-v2. The lowest few of each spin were then relaxed in PBE0-D3(BJ), which also gave the harmonic vibrations. That used x2c-TZVPPall on C and H, and the energies' basis on other atoms.", "energies": "Single points on those structures, each with a search for lower electronic states, in x2c-TZVPPall (quadruple zeta from K on) with added diffuse functions, and with no counterpoise correction. Open shells are unrestricted, and so is a singlet where that lowers it. Each species has the spin that is lowest in ωB97M-V, which is the main method. ωB97M(2) is a double hybrid. Its second-order term can fail badly for a partly filled d shell, above all in the first row.", "CCSD(T)": "On restricted Hartree–Fock orbitals, in x2c-TZVPPall, plus MP2's change on going to x2c-QZVPPall with added diffuse functions. Hf to Hg instead have cc-pwCVTZ-PP and cc-pwCVQZ-PP, with core potentials. The valence is correlated, with any shells just under it, and the rest is frozen. It isn't extrapolated to a complete basis.", "thermal_terms": "An ideal gas at 1 bar, of rigid rotors with PBE0-D3(BJ)'s unscaled harmonic vibrations. The entropy of modes under about 100 cm⁻¹ is damped by Grimme's formula. Only one conformer counts, so entropies and free energies of floppy molecules are rough. All the methods share these terms, and the spin–orbit shift.", "charges_and_bond_orders": "Intrinsic charges and spin populations come from the DFT code's own form of intrinsic atomic orbitals, and bond orders are Wiberg–Mayer indices in similar orbitals.", "spin_orbit_coupling": "Only degenerate radicals' first-order lowering is counted, from their PBE0 orbitals, or for a free atom from the DFT code's built-in PBE atom."}, "check_against_measurements": "This reaction counts as unchecked, as the check had too few cases like it. On 30 measured transition metals' bond enthalpies (nearly all to F, Cl or methyl, and none of them to Zr or Hf), ωB97M-V is off by a mean of 18 kJ/mol (4.8%), and passes the marks that were set beforehand.", "check_of_the_search": "Of 139 random reactions that were searched again, with 2.5 times the effort and other random starts, 0 of 263 species and 2 of 32 saddles came out over 4 kJ/mol lower. The largest fall in a barrier was 41 kJ/mol (13%). The reaction enthalpies moved by a mean of 0.1 kJ/mol (0.04%). That leaves out 1 whose repeat hadn't ended.", "products_less_reactants": {"enthalpy_at_298_K_kJ_per_mol": {"ωB97M-V": 243.1, "PBE0-D3(BJ)": 243.6, "r²SCAN-D4": 244.5, "ωB97M(2)": 250.0, "CCSD(T)": 257.3}, "agreement": "The 5 values agree on its sign. They span 14 kJ/mol, or 6% of ωB97M-V's.", "its_parts_kJ_per_mol": {"ωB97M-V electronic energy": 256.5, "spin–orbit shift": 0.0, "PBE0-D3(BJ) zero-point energy": -11.7, "heating to 298 K": -1.7}, "PBE0-D3(BJ)_entropy_at_298_K_J_per_mol_K": 146, "ωB97M-V_Gibbs_energy_at_1_bar_kJ_per_mol": {"298 K": 199, "500 K": 166, "700 K": 131}, "D3(BJ)_dispersion's_part_of_PBE0's_value_kJ_per_mol": 14.8}, "the_broken_bond_in_PBE0-D3(BJ)": {"ligand": "vinyl", "distances_Å": {"Ti–C": 2.07}, "bond_order": 0.85, "relaxed_force_constant_N_per_m": 190, "ligand's_intrinsic_charge_e": -0.36, "ligand's_Bader_charge_e": -0.51, "electronic_energy_to_part_the_unrelaxed_fragments_kJ_per_mol": 313, "their_relaxation_afterwards_kJ_per_mol": {"the rest": -32, "the ligand": -23}}, "ceilings_on_the_rate": {"method": "A rough ceiling, as no path was searched: the equilibrium constant, times the rate at which the two products would rejoin if every collision of hard spheres 5 Å across did so, and at most kT/h. A barrier to rejoining, a change of spin or the need to line up makes the real rate lower, perhaps by powers of ten. It's the forward rate alone, in the high-pressure limit, so a small molecule at a reactor's pressure can be far slower, and a surface far faster. The rates aren't checked against measurements, and an error of 10 kJ/mol changes one 8-fold at 300 °C. The methods share their entropies, whose error can be tenfold too, and isn't in the spread.", "200 °C": {"log10_of_the_rate_per_s": {"ωB97M-V": -8.9, "PBE0-D3(BJ)": -8.9, "r²SCAN-D4": -9.0, "ωB97M(2)": -9.6, "CCSD(T)": -10.4}, "spread_across_methods_in_powers_of_ten": 1.6, "in_ωB97M-V": {"set_by": "the products' parting", "ΔH_kJ_per_mol": 242, "log10_of_the_prefactor_of_exp(−ΔH/RT)_per_s": 17.8}}, "300 °C": {"log10_of_the_rate_per_s": {"ωB97M-V": -4.1, "PBE0-D3(BJ)": -4.1, "r²SCAN-D4": -4.2, "ωB97M(2)": -4.7, "CCSD(T)": -5.4}, "spread_across_methods_in_powers_of_ten": 1.3, "in_ωB97M-V": {"set_by": "the products' parting", "ΔH_kJ_per_mol": 240, "log10_of_the_prefactor_of_exp(−ΔH/RT)_per_s": 17.8}}, "400 °C": {"log10_of_the_rate_per_s": {"ωB97M-V": -0.7, "PBE0-D3(BJ)": -0.7, "r²SCAN-D4": -0.8, "ωB97M(2)": -1.2, "CCSD(T)": -1.8}, "spread_across_methods_in_powers_of_ten": 1.1, "in_ωB97M-V": {"set_by": "the products' parting", "ΔH_kJ_per_mol": 239, "log10_of_the_prefactor_of_exp(−ΔH/RT)_per_s": 17.9}}}, "species": [{"species": "Ti(vinyl)4", "name": "tetravinyltitanium", "formula": "C8H12Ti", "spin": "singlet", "starts_relaxed": {"by the learned potential": 48, "by DFT, until clearly higher": 3}, "in_PBE0-D3(BJ)": {"bonds_to_the_centre": [{"ligand": "vinyl", "count": 1, "distances_Å": {"Ti–C": 2.07}, "bond_order": 0.85, "relaxed_force_constant_N_per_m": 190, "ligand's_intrinsic_charge_e": -0.36}, {"ligand": "vinyl", "count": 3, "distances_Å": {"Ti–C": 2.045}, "bond_order": 0.86, "relaxed_force_constant_N_per_m": 177, "ligand's_intrinsic_charge_e": -0.32}], "angles_degrees": {"C–Ti–C": [107, 109, 111, 112]}, "centre's_charge_e": {"intrinsic": 1.32, "Bader": 1.97}, "dipole_moment_D": 0.22, "highest_filled_level_eV": -7.42, "orbital_gap_eV": 5.58, "zero_point_energy_kJ_per_mol": 428.5, "entropy_at_298_K_J_per_mol_K": 501, "strongest_harmonic_infrared_bands_[cm⁻¹,km/mol]": [[569, 98], [596, 279], [991, 108], [1033, 69], [1430, 63]], "atoms_Å": "Ti 0.000 0.000 0.000; C 1.099 2.750 -0.736; C 0.160 1.829 -0.956; H 1.882 2.608 0.004; H 1.139 3.690 -1.284; H -0.583 2.059 -1.726; C 1.020 -1.379 -2.150; C -0.124 -1.424 -1.463; H 1.805 -0.659 -1.910; H 1.256 -2.033 -2.989; H -0.883 -2.154 -1.735; C -2.760 0.149 0.253; C -1.730 0.058 1.096; H -2.615 0.193 -0.829; H -3.804 0.186 0.564; H -1.925 0.012 2.166; C 1.536 0.624 2.157; C 1.638 -0.288 1.189; H 2.249 0.738 2.973; H 0.708 1.337 2.188; H 2.473 -0.985 1.190"}}, {"species": "Ti(vinyl)3", "name": "trivinyltitanium", "formula": "C6H9Ti", "spin": "doublet", "⟨S²⟩_in_ωB97M-V": 0.754, "starts_relaxed": {"by the learned potential": 48, "by DFT, until clearly higher": 1}, "in_PBE0-D3(BJ)": {"bonds_to_the_centre": [{"ligand": "vinyl", "count": 3, "distances_Å": {"Ti–C": 2.046}, "bond_order": 0.79, "relaxed_force_constant_N_per_m": 210, "ligand's_intrinsic_charge_e": -0.37}], "angles_degrees": {"C–Ti–C": [118, 119, 122]}, "centre's_charge_e": {"intrinsic": 1.07, "Bader": 1.68}, "centre's_intrinsic_spin_population": 1.01, "dipole_moment_D": 0.77, "highest_filled_level_eV": -5.11, "orbital_gap_eV": 3.83, "zero_point_energy_kJ_per_mol": 320.6, "entropy_at_298_K_J_per_mol_K": 414, "strongest_harmonic_infrared_bands_[cm⁻¹,km/mol]": [[369, 39], [601, 168], [927, 44], [941, 43], [1210, 41]], "atoms_Å": "Ti 0.000 0.000 0.000; C 0.810 1.223 1.907; C -0.481 1.217 1.572; H 1.266 1.623 2.810; H 1.574 0.797 1.219; H -1.232 1.646 2.228; C 0.477 0.682 -2.175; C 1.470 0.590 -1.293; H -0.549 0.307 -1.932; H 0.496 1.078 -3.188; H 2.465 0.953 -1.526; C -0.870 -2.086 0.710; C -1.271 -1.541 -0.438; H -0.261 -1.517 1.445; H -1.077 -3.085 1.089; H -1.871 -2.114 -1.137"}}, {"species": "vinyl", "name": "vinyl radical", "formula": "C2H3", "smiles": "[CH]=C", "spin": "doublet", "⟨S²⟩_in_ωB97M-V": 0.762}], "run_times": ["search over shapes, conformers and spins, with the learned potential OrbMol-v2, 3 runs (5 to 21 atoms): 14 to 300 s each on 4 vCPUs (AMD EPYC).", "PBE0-D3(BJ) relaxations and vibrations, in the DFT code, 2 runs (16 to 21 atoms): 375 to 565 s each on 8 vCPUs (AMD EPYC, Intel Xeon).", "single points in four functionals, with PBE0's charges and bond orders, in the DFT code, 2 runs (16 to 21 atoms): 168 to 211 s each on 8 vCPUs (AMD EPYC).", "PBE0-D3(BJ) relaxations and vibrations, in the DFT code (5 atoms): 19 s on 4 vCPUs (AMD EPYC).", "single points in four functionals, with PBE0's charges and bond orders, in the DFT code (5 atoms): 16 s on 4 vCPUs (AMD EPYC).", "CCSD(T) in a triple-zeta basis, and MP2 in a quadruple-zeta one, in the DFT code, 2 runs (16 to 21 atoms): 569 to 681 s each on 32 vCPUs (AMD EPYC).", "CCSD(T) in a triple-zeta basis, and MP2 in a quadruple-zeta one, in the DFT code, in which at least one calculation stopped for want of memory (16 atoms): 162 s on 16 vCPUs (AMD EPYC).", "CCSD(T) in a triple-zeta basis, and MP2 in a quadruple-zeta one, in the DFT code (5 atoms): 8 s on 4 vCPUs (AMD EPYC).", "PBE0-D3(BJ) single points of the two unrelaxed fragments, in the DFT code (16 atoms): 18 s on 8 vCPUs (AMD EPYC)."]}